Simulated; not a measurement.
{"formula": "Ti5NbSn2", "space_group": "I4/mmm", "property": "a calculation that gave no result", "of": {"calculation": "magnetocrystalline anisotropy", "settings": {"functional": "r2SCAN", "self-consistent": false}}, "method": {"name": "magnetocrystalline anisotropy, for the crystal as relaxed in r²SCAN", "program": "dft"}, "notes": ["The remaining notes are on the crystal's structure and ground state.", "r²SCAN can give a metal moments that are too large, or that the real one lacks, and can choose the wrong order."], "caution": "The crystal's structure or ground state is in some doubt; see the notes after the results.", "structure": {"cell": {"a": 6.197, "c": 7.506}, "sites": [["Ti", "2a", 0, 0, 0], ["Ti", "8f", 0.25, 0.25, 0.25], ["Nb", "2b", 0, 0, 0.5], ["Sn", "4c", 0, 0.5, 0]], "relaxed_in": "r²SCAN", "starting_structure": "a calculated one from the Alexandria database"}, "ground_state": {"method": "r²SCAN", "program": "dft", "energy_above_hull_meV_per_atom": 40, "magnetic_order": "ferromagnetic"}, "notes_on_the_results": {"notes": ["The anisotropy is not settled, since the spins' response to spin–orbit coupling could not be solved.", "The remaining notes are on the crystal's structure and ground state.", "Another structure of this formula, one from OQMD in space group P-4m2, lies 11 meV per atom below the crystal."]}, "run_times": {"this_calculation": ["r²SCAN single point with force-theorem magnetic anisotropy, stopped by an error (8 atoms, 7×7×7 k-mesh, spin-polarised): 33 s on 16 vCPUs (Intel Xeon)."]}}